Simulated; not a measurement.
{"formula": "CaMgP2Se6", "space_group": "R3", "property": "Seebeck coefficient against doping and temperature", "of": {"carriers": "holes"}, "method": {"name": "Boltzmann equation at a constant relaxation time, on HSE06's bands with spin–orbit coupling, as our own script fitted them to its levels and r²SCAN's", "program": "The DFT code and BoltzTraP2 26.3.1", "known_error": "In our only tests with gaps over 1 eV in r²SCAN, on three oxides and TiCoSb, whose gaps reach 2.2 eV, it fell short of all 14 measured coefficients, typically by a third."}, "notes": ["BoltzTraP2 interpolated the bands from 267 k-points that symmetry leaves distinct, and misses further points near the edges by about 1 meV.", "Each mass is that of one parabolic band with as many holes and the same conductivity or Seebeck coefficient.", "The values without an axis are for grains of all orientations side by side.", "While one sign of carrier conducts, the coefficient depends on how the relaxation time changes with energy, and not on its length. The second set of values has scattering in proportion to the density of states, which in doped crystals missed measurements by more, nearly always falling short, and sometimes had the wrong sign.", "Doping only moves the Fermi level in the static crystal's bands, which is crude at 10²¹ per cm³. Phonon drag and polarons are left out, and whether the crystal can be so doped or so heated isn't calculated.", "The remaining notes are on the crystal's structure and ground state.", "The gap in r²SCAN+rVV10 is typically 20 to 30% too narrow, by our tests."], "caution": "Some of these results are doubtful; see the notes after them.", "values": {"net_doping_per_cm3": [1e+18, 1e+19, 1e+20, 1e+21], "seebeck_coefficient_microvolt_per_K": {"300 K": [660, 462, 266, 85], "600 K": [736, 537, 340, 150], "900 K": [787, 589, 391, 199]}, "seebeck_coefficient_with_scattering_by_density_of_states_microvolt_per_K": {"300 K": [609, 411, 217, 43], "600 K": [687, 489, 291, 100], "900 K": [739, 541, 343, 151]}, "seebeck_coefficient_by_axis_microvolt_per_K": {"a": {"300 K": [660, 462, 266, 84], "600 K": [734, 535, 338, 147], "900 K": [783, 585, 387, 195]}, "c": {"300 K": [659, 461, 267, 105], "600 K": [773, 575, 378, 200], "900 K": [844, 646, 448, 260]}}, "conductivity_over_relaxation_time_1e18_per_ohm_m_s": {"300 K": [0.014, 0.14, 1.3, 10], "600 K": [0.0091, 0.091, 0.89, 7.3], "900 K": [0.0064, 0.064, 0.63, 5.6]}, "conductivity_over_relaxation_time_by_axis_1e18_per_ohm_m_s": {"a": {"300 K": [0.02, 0.2, 1.9, 15], "600 K": [0.013, 0.13, 1.3, 10], "900 K": [0.009, 0.09, 0.89, 7.7]}, "c": {"300 K": [0.0019, 0.019, 0.18, 1.4], "600 K": [0.0014, 0.014, 0.14, 1.3], "900 K": [0.0013, 0.013, 0.13, 1.2]}}, "fermi_level_below_the_valence_band_top_eV": {"300 K": [-0.14, -0.08, -0.02, 0.07], "600 K": [-0.34, -0.22, -0.1, 0.04], "900 K": [-0.57, -0.39, -0.21, -0.02]}, "conductivity_mass_in_electron_masses": {"300 K": [2.1, 2.1, 2.1, 2.7], "600 K": [3.1, 3.1, 3.2, 3.8], "900 K": [4.4, 4.4, 4.5, 5.1]}, "seebeck_mass_in_electron_masses": {"300 K": [3.6, 3.6, 3.6, 3.0], "600 K": [3.3, 3.3, 3.2, 3.1], "900 K": [3.2, 3.2, 3.2, 3.2]}, "highest_power_factor_over_relaxation_time_1e10_W_per_m_K2_s": {"300 K": 12, "600 K": 17, "900 K": 22}, "doping_at_that_power_factor_per_cm3": {"300 K": 3e+20, "600 K": 6e+20, "900 K": 1e+21}, "seebeck_coefficient_at_that_power_factor_microvolt_per_K": {"300 K": 172, "600 K": 186, "900 K": 199}, "gap_of_these_bands_eV": 3.03}, "structure": {"cell": {"a": 6.579, "c": 20.338}, "sites": [["Ca", "3a", 0, 0, 0], ["Mg", "3a", 0, 0, 0.3408], ["P", "3a", 0, 0, 0.615], ["P", "3a", 0, 0, 0.7251], ["Se", "9b", 0.0044, 0.6327, 0.9175], ["Se", "9b", 0.0228, 0.3397, 0.4236]], "relaxed_in": "r²SCAN+rVV10", "starting_structure": "a calculated one from the Materials Project"}, "ground_state": {"method": "r²SCAN+rVV10", "program": "dft", "energy_above_hull_meV_per_atom": 28, "magnetic_order": "none"}, "notes_on_the_results": {"notes": ["The bands are r²SCAN's, corrected by a fit to HSE06's own levels at 34 k-points. Near the edges the fit misses a point that is left out of it by about 2 meV, on average.", "The bands have a gap of 3.03 eV, against a gap of 2.46 eV in r²SCAN with spin–orbit coupling.", "Within 0.3 eV of their top, the valence bands have maxima at a point near k = (0.29, 0.38, 0.75) (2 valleys, in one spin–orbit branch), at a point near k = (0.31, 0.36, 0.07) (2 valleys, in one spin–orbit branch, 0.03 eV lower), at Γ (one valley, 0.15 eV lower), at the zone-boundary point k = (0, 0, 1.5) (one valley, in one spin–orbit branch, 0.22 eV lower) and further off at other points. Here k is in the reciprocal axes of the conventional cell. Valleys with a barrier of under 15 meV between them count as one. Where the coupling parts the spins, a valley that is named for a point may lie beside it.", "The highest power factor is sought among the dopings of 10¹⁷ to 10²¹ per cm³ that give the coefficient the carriers' own sign, and leave the Fermi level within 0.5 eV of the gap. At 900 K it is still rising at one of those limits."]}, "run_times": {"this_property": ["r²SCAN single point, 2 runs (10 atoms): 9 s (50 k-points) and 20 s (196 k-points) on 4 vCPUs (AMD EPYC).", "r²SCAN single point with band energies, 3 runs (10 atoms, 50 k-points): from 18 s (bands at 38 k-points) to 19 s (bands at 39 k-points) on 4 vCPUs (AMD EPYC), summing to 56 s.", "r²SCAN+SOC single point with band energies, 6 runs (10 atoms, 50 k-points): from 6 s (bands at 4 k-points) to 35 s (bands at 107 k-points) on 16 vCPUs (AMD EPYC), summing to 1.9 min.", "Gaussian-process model of a hybrid's correction to the bands, 3 runs: 2 to 3 s each on 4 vCPUs (AMD EPYC), summing to 7 s.", "HSE06+SOC single point with band energies, 2 runs (10 atoms, 16 k-points, light settings): 3.7 min (bands at 18 k-points) and 4.7 min (bands at 12 k-points) on 16 vCPUs.", "BoltzTraP2, band interpolation and Boltzmann transport (10 atoms, 18 bands, 267 irreducible k-points): 9 s on 4 vCPUs (AMD EPYC).", "BoltzTraP2, band interpolation and search for valleys (10 atoms, 18 bands, 267 irreducible k-points): 4 s on 4 vCPUs (AMD EPYC).", "Together these used 2.9 vCPU-hours."]}}